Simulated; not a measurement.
{"formula": "Pm6IrO12", "space_group": "R-3", "property": "refractive index and optical absorption", "method": {"name": "r²SCAN by independent particles, moved to HSE06's gap, without excitons, local fields, phonons or spin–orbit coupling", "program": "our DFT code", "known_error": "We have no test on magnets or with 4f electrons held in the core, and in our tests on 54 other crystals with direct gaps over 1.2 eV, it missed the refractive index measured below the gap by 3% on average."}, "notes": ["Spin–orbit coupling, which is left out, may change the gap and this spectrum.", "Spin–orbit coupling, which is left out, may lower the onsets.", "The onsets share the error of HSE06's gap. In our one test on a magnet of a 4d or 5d metal HSE06's gap was about 2 eV wider than the measured one, and in 44 magnetic insulators of 3d metals it missed by 0.7 eV on average.", "The remaining notes are on the crystal's structure and ground state.", "Pm is calculated as trivalent, with its 4f electrons held in the core, so their moment and levels are left out. Its PAW file is pslibrary's, regenerated with an added f projector that was set by agreement with VASP.", "With spin–orbit coupling a gap in r²SCAN is usually too narrow, so it needn't be nearer the real one than the gap without.", "The ground state's values with spin–orbit coupling are our DFT code's without it, plus the changes that VASP finds in r²SCAN, since our DFT code can't add it with our PAW files that hold 4f electrons in the core.", "The magnetic orders were compared without spin–orbit coupling, which is strong on Ir, and can change which is lowest.", "r²SCAN can choose the wrong magnetic order, or give one to a crystal that really has none."], "caution": "Some of these results are doubtful; see the notes after them.", "structure": {"cell": {"a": 10.06, "c": 9.643}, "sites": [["Pm", "18f", 0.0461, 0.2567, 0.6451], ["Ir", "3a", 0, 0, 0], ["O", "18f", 0.0366, 0.226, 0.4033], ["O", "18f", 0.0425, 0.1817, 0.892]], "relaxed_in": "r²SCAN", "starting_structure": "a calculated one from the Alexandria database"}, "values": {"refractive_index_at_long_wavelengths": 2.23, "electronic_permittivity": 4.95, "refractive_index_at_589_nm": 2.52, "birefringence_at_long_wavelengths": 0.046, "birefringence_at_589_nm": 0.045, "abbe_number": null, "onset_of_direct_absorption_at_1_per_μm_eV": 2.23, "onset_above_band_gap_eV": 0.09, "onset_of_direct_absorption_at_10_per_μm_eV": 2.36, "direct_absorption_at_589_nm_per_μm": 0, "efficiency_of_an_ideal_solar_cell_0.5_μm_thick_by_direct_absorption_percent": 17.5}, "ground_state": {"method": "r²SCAN", "program": "our DFT code", "energy_above_hull_meV_per_atom": 0, "magnetic_order_without_4f_moments": "antiferromagnetic"}, "notes_on_the_results": {"notes": ["Every transition is moved up by 1.06 eV, which makes the least direct gap 2.15 eV, as in HSE06. That is also its band gap, to within 0.02 eV.", "The transition across r²SCAN's least direct gap is forbidden or nearly so: its Kane energy 2|p|²/m is under 0.01 eV. No transition at that point up to 3.0 eV higher has a mean Kane energy of 1 eV.", "The polarisations' onsets lie close together: their spread, from where one reaches 1 per μm to where all do, is 0.04 eV.", "Up to 9 eV, the mean ε₂, smoothed by 0.1 eV, has peaks of 1.8 at 2.4 eV and 5.1 at 3.2 eV.", "The mean index rises by 0.0637 from 656 to 486 nm, for an Abbe number of 23.9, which doesn't count, since the crystal absorbs at or near those wavelengths.", "Sunlight (AM1.5G) offers 11.7 mA/cm² above the band gap of 2.14 eV, of which a film 500 nm thick on a mirror, with no reflection at its front, absorbs 10.4. With only the radiative loss of a perfect absorber with that gap, a film's efficiency would be 17.5%.", "In a magnet one shift for all transitions is crude, and those within an ion's own shell, which colour many such crystals, are missing. If p, d or f levels of Ir form a band edge, spin–orbit coupling mixes them, which can brighten a weak or forbidden transition, though not one that parity forbids. The 4f electrons of Pm are held in the core, so every transition from or to them is missing, and the real crystal can absorb light below these onsets.", "The order of its spins splits polarisations that the given structure makes alike, so the spread of the onsets is unsure, and the birefringence may owe something to that order.", "The remaining notes are on the crystal's structure and ground state.", "The ground state's band edges weren't searched for again with spin–orbit coupling, so its gap with that may be too wide.", "Without a U, the gap in r²SCAN of a compound with moments on an open d shell can be several times too narrow."]}, "run_times": {"this_property": ["Our DFT code, HSE06 single point with band energies (38 atoms, 18 k-points, bands at 8 k-points, spin-polarised): 32 min on 32 vCPUs (Intel Xeon).", "Our DFT code, r²SCAN single point with independent-particle optics (38 atoms, 80 k-points, 20-point k-mesh for the optics, 343 bands, k·p interpolation between the k-points, spin-polarised): 4.1 min on 16 vCPUs (Intel Xeon).", "Our DFT code, r²SCAN single point with independent-particle optics (38 atoms, 80 k-points, 1 k-point for the optics, 119 empty bands, spin-polarised): 2.3 min on 16 vCPUs (Intel Xeon).", "Together these used 19 vCPU-hours."]}}